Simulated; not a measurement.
{"formula": "BaCO3", "space_group": "Pnma", "property": "point defect", "of": {"defect": "K on Ba's site"}, "method": {"name": "HSE06 supercell at one k-point, with the atoms held where r²SCAN left them after a search in PBEsol, and corrected for its size", "program": "VASP 6.6.1, with our DFT code for the band gap and the permittivities, and pydefect 0.10.1 for the correction", "known_error": "Only two deep acceptors' levels were checked, which were 0.06 and 0.13 eV deeper than measured; it binds localised holes less deeply than our study in r²SCAN, by up to 2 eV in the widest gaps."}, "notes": ["Charges from +1 to −1 were calculated, in a supercell of 80 atoms whose images lie 11.0 Å apart. There, at one mean-value k-point, away from Γ, VASP relaxed eight defect structures with PBEsol, and then, with r²SCAN, the best at each charge that the defect held. A relaxation stops, often at its first step in the second functional, once it is predicted to gain under 4 meV more in the first or 8 meV in the second, and that gain is counted. One that runs out of steps may have up to 50 meV left. The size correction (after Kumagai and Oba) uses a static permittivity of 6.9 to 7.8 by axis.", "Only the nearest neighbours are listed, so longer bonds may be left out.", "The remaining notes are on the crystal's structure and ground state.", "The gap in r²SCAN is typically 20 to 30% too narrow, by our tests."], "caution": "Some of these results are doubtful; see the notes after them.", "values": {"host_band_gap_eV": 6.27, "stable_charges": [0, -1], "further_charges_may_be_stable": true, "transition_levels": [{"charges": "0/-1", "above_valence_band_eV": null, "below_conduction_band_eV": null}]}, "structure": {"cell": {"a": 6.396, "b": 5.332, "c": 8.948}, "sites": [["Ba", "4c", 0.2458, 0.25, 0.0838], ["C", "4c", 0.0823, 0.25, 0.7441], ["O", "4c", 0.0892, 0.25, 0.6001], ["O", "8d", 0.0825, 0.0406, 0.8163]], "relaxed_in": "r²SCAN", "starting_structure": "a measured one from the Crystallography Open Database"}, "ground_state": {"method": "r²SCAN", "program": "our DFT code", "energy_above_hull_meV_per_atom": 0, "magnetic_order": "none"}, "notes_on_the_results": {"notes": ["VASP then ran HSE06 on two of the defect's structures and on the perfect cell, with the atoms held. Those are the states that were stable in r²SCAN or might become so, and the hybrid hasn't tested any other charge. The valence-band top is the perfect cell's highest level, moved by r²SCAN's step from its k-point to the true top, and the gap of 6.3 eV is HSE06's by our DFT code.", "As the Fermi level rises through the gap, the defect's charge goes from 0 to −1. (0/−1) isn't settled: at a charge of 0, the study in r²SCAN, with self-interaction taken out, traps its hole, and the hybrid binds it less than that study does, and by under 0.6 eV if at all, on a structure from that study. It isn't known whether the defect can turn positive.", "Counting from the valence-band top, the study from r²SCAN's energies, in the same gap, has (0/−1) at 1.60 eV. That study's energy at a charge of 0 isn't plain r²SCAN's, whose self-interaction tends to spread a carrier. The trapped hole's energy is taken from its orbital, as calculated in the same structure without that carrier.", "At a charge of −1, it has 9 O at 2.83 to 2.96 Å and 3 C at 3.27 Å, where Ba had 9 O at 2.74 to 2.87 Å and 3 C at 3.22 Å.", "With self-interaction taken out, the study in r²SCAN traps a hole 1.60 eV from the valence-band top, at a charge of 0. Methods can differ by half an eV or more on such a carrier, even on one structure.", "These further numbers aren't settled. A state at a charge of 0 isn't counted, since a carrier is bound less than in r²SCAN with its self-interaction taken out. If it is counted, then by HSE06's own states, at 0 and −1, (0/−1) lies 0.53 eV above the valence-band top.", "No starting structure put a second hole into the first one's distortion, so a state with two may lie lower than any here, which would deepen its level or add one.", "HSE06 often makes so wide a gap too narrow, by a few tenths of an eV or, in the widest, by over 2 eV, so levels may lie further from one edge or both than is given, and one just inside the true gap may be missed."]}, "run_times": {"this_property": ["Our DFT code, r²SCAN single point (20 atoms, 36 k-points): 11 s on 4 vCPUs (AMD EPYC).", "Our DFT code, HSE06 single point (20 atoms, 24 k-points): 39 s on 16 vCPUs (AMD EPYC).", "Our DFT code, r²SCAN single point with band energies (20 atoms, 90 k-points, bands at 4 k-points): 13 s on 4 vCPUs (AMD EPYC).", "Our DFT code, r²SCAN DFPT Γ-point phonons, permittivity and Born charges with their ground state (20 atoms, 36 k-points, further k-points of its own for the field's response): 31 s on 16 vCPUs (AMD EPYC).", "pydefect, finite-size charge corrections, 16 runs: 2 to 3 s each on 4 vCPUs, summing to 39 s.", "Its runs, timed or not, include those on the perfect crystal, and the semilocal search for the defect's structures."]}}